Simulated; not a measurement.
{"formula": "LiFeN", "space_group": "Pnma", "property": "electric field gradients and quadrupole couplings", "method": {"name": "r²SCAN", "program": "dft", "known_error": "In our tests on 74 crystals, none a known magnet or with a U, 83 quadrupole couplings lay typically 10% from the measured ones, but small ones can be far off, and in four salts with nearly degenerate d orbitals Fe's Mössbauer splittings were mostly 1.6 to 3 times too large."}, "notes": ["The gradients are for atoms at rest. Vzz is the tensor's principal value of largest size. A coupling is the size of eQVzz/h, for the isotope's tabulated quadrupole moment Q (Stone, IAEA, INDC(NDS)-0833, 2021).", "The gradients are those of the magnetic state, whose order, uneven filling of the orbitals or slight distortion can give a site a gradient or an asymmetry that the structure's symmetry forbids. Where it makes a site's atoms differ, the largest is given. An NQR line leaves out the hyperfine field of that order, which would split it.", "The remaining notes are on the crystal's structure and ground state.", "r²SCAN can choose the wrong magnetic order, or give one to a crystal that really has none."], "caution": "The crystal's structure or ground state is in some doubt; see the notes after the results.", "structure": {"cell": {"a": 9.939, "b": 2.919, "c": 4.649}, "sites": [["Li", "4c", 0.0481, 0.25, 0.1914], ["Fe", "4c", 0.2128, 0.25, 0.7494], ["N", "4c", 0.3539, 0.25, 0.4596]], "relaxed_in": "r²SCAN", "starting_structure": "a calculated one from the Materials Project"}, "values": {"sites": {"Li": {"Vzz_1e21_V_per_m2": 0.126, "asymmetry": 0.55, "isotope": "7Li", "quadrupole_coupling_size_MHz": 0.122, "highest_NQR_line_MHz": 0.064}, "Fe": {"Vzz_1e21_V_per_m2": 7.06, "asymmetry": 0.52}, "N": {"Vzz_1e21_V_per_m2": 1.08, "asymmetry": 0.69, "Vzz_axis": "towards a neighbouring Fe", "isotope": "14N", "quadrupole_coupling_size_MHz": 0.532, "highest_NQR_line_MHz": 0.491}}}, "ground_state": {"method": "r²SCAN", "program": "dft", "energy_above_hull_meV_per_atom": 17, "magnetic_order": "antiferromagnetic"}, "notes_on_the_results": {"notes": ["By Löwdin's projections, N's p orbital along the axis of Vzz holds 1.52 electrons, and the two across it 1.53 each on average. These counts move charge from anions to cations, so they compare only between sites with like neighbours, and to about 0.03 electron. In our tests an imbalance of under 0.2 electron followed the gradient poorly.", "The remaining notes are on the crystal's structure and ground state.", "The crystal's relaxation moved far from the starting structure.", "The crystal lies 17 meV per atom above another structure of this formula, one from Alexandria in space group Pmn2_1.", "In its magnetic order, a distortion strains the crystal by up to 0.8% and shifts atoms by up to 0.03 Å, which is averaged out in the structure that is given.", "Without a U, the gap in r²SCAN of a compound with moments on an open d shell can be several times too narrow."]}, "run_times": {"this_property": ["r²SCAN single point with electric field gradients (24 atoms, 144 k-points, spin-polarised): 36 s on 16 vCPUs (AMD EPYC).", "r²SCAN single point (24 atoms, 144 k-points, spin-polarised): 37 s on 16 vCPUs (AMD EPYC).", "Together these used 19 vCPU-minutes."]}}